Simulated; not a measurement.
{"material": "amorphous In₇₅Sn₁₅Hf₁₀ oxide", "family": "amorphous oxide semiconductors", "design": {"base": "In", "second": "Sn", "second_percent": 15, "third": "Hf", "third_percent": 10, "fourth": null, "fourth_percent": 0}, "nominal_atomic_percent": {"Hf": 3.81, "In": 28.57, "O": 61.9, "Sn": 5.71}, "method": "One cell of this glass, which learned potentials quenched from the melt and DFT then relaxed. One cell's values scatter about the glass's. Springs kept the hot anions from pairing. So fast a quench leaves more disorder than a real glass has, and the composition may really crystallise or unmix. VASP then calculated the cells in r²SCAN+rVV10 at one k-point, without spin. A cell counts as relaxed if no force is over 0.15 eV/Å. A learned potential proposes how the ions follow a strain or a field, and directions in which it slides are pinned. That can leave one cell's modulus a fifth too high. The moduli are Voigt's averages, an upper bound. Neighbours are counted within 1.32 times the cation's usual distance to its three nearest anions, and their means are over the cations. The mean bond length averages each kind of bond's median. The formation energy is from the elements' crystals and molecules, whose runs had their own cutoff and k-meshes, with no correction. The electrons' responses are plain r²SCAN's. ε∞ is from our DFT code, by perturbation theory on a 3×3×3 mesh, with the cells as VASP had relaxed them. The ions' part of κ is VASP's, with Born charges from a finite field at one k-point. The spectrum is VASP's, of independent electrons on a 3×3×3 mesh, with the empty bands raised by HSE06's shift. Tauc's line is fitted where α is 30,000 to 200,000 per cm, and no gap is given where it ends well below the cells' lowest transitions. The index is at 633 nm, from our DFT code's ε∞, with that spectrum's dispersion.", "check_against_measurements": {"summary": "Against measurements on dense films and bulk glasses of oxides and oxynitrides, this method's mean error, and its root-mean-square error in a change, were: density 1% low and 5% (45 cases); Young's modulus 18% low and 21% (29 cases); index 1% high and 3% (34 cases); dielectric constant κ 3% low and 37% (76 cases); Tauc gap 13% low and 23% (31 cases, and 1 with no value). Over amorphous materials of all sorts, they were 1% high and 2% for 50 bond lengths, and 1% high and 13% for 53 coordination numbers. No formation energy or thermal conductivity was compared. Those cases had ε∞ from VASP's finite field at one k-point, so the index and κ with our DFT code's ε∞ haven't been compared with measurements.", "properties": {"density": {"bar": "met", "least_change_taken_as_resolved": "12%"}, "Young's modulus": {"bar": "missed, with an error in a change of 21% (23% among films), against a bar of 11% and 64% for predicting no change", "least_change_taken_as_resolved": "26%"}, "refractive index": {"bar": "missed, with an error in a change of 4.1% among films, against a bar of 3.5% and 19% for predicting no change", "least_change_taken_as_resolved": "7%"}, "dielectric constant κ": {"bar": "missed, with an error in a change of 37% (45% among films), against a bar of 15% and 90% for predicting no change", "least_change_taken_as_resolved": "57%"}, "mean bond length": {"bar": "missed, with an error in a change of 2.7% among films, against a bar of 2% and 22% for predicting no change", "least_change_taken_as_resolved": "4%"}, "mean coordination number": {"bar": "missed, with an error in a change of 13% (15% among films), against a bar of 10% and 69% for predicting no change", "least_change_taken_as_resolved": "17%"}}}, "atoms_in_the_cell": {"Hf": 4, "In": 28, "O": 62, "Sn": 6}, "density_g_per_cm3": 7.287, "youngs_modulus_gpa": 124.64, "mean_coordination": 5.895, "mean_bond_length_angstrom": 2.149, "formation_energy_ev_per_atom": -2.018, "static_dielectric_constant": 17.198, "refractive_index": 2.17, "bulk_modulus_gpa": 124.67, "shear_modulus_gpa": 46.738, "electronic_dielectric_constant": 4.478, "hse06_gap_between_levels_at_gamma_ev": 2.443, "failures": [], "structure_from_the_learned_potential": {"cubic_cell_side_angstrom": 10.888, "positions_angstrom": {"Hf": [[0.72, 9.744, 0.319], [6.121, 8.615, 7.376], [3.268, 7.368, 4.892], [9.548, 6.79, 5.14]], "In": [[7.954, 10.283, 1.627], [5.485, 7.046, 10.735], [0.613, 4.365, 4.277], [4.179, 4.675, 2.652], [3.425, 9.162, 9.571], [3.328, 2.546, 4.98], [8.714, 5.991, 7.751], [6.935, 4.007, 10.124], [9.58, 1.996, 0.12], [6.578, 7.505, 3.93], [10.22, 7.616, 2.414], [10.771, 4.92, 10.748], [8.861, 9.999, 5.546], [6.544, 4.194, 5.117], [7.738, 4.966, 2.088], [0.402, 1.511, 6.099], [0.962, 10.094, 3.641], [1.616, 2.329, 1.894], [4.92, 9.699, 2.252], [3.272, 4.183, 10.453], [5.434, 2.0, 2.049], [2.502, 7.019, 1.277], [6.404, 0.305, 9.754], [8.615, 7.776, 10.438], [5.886, 0.611, 5.363], [9.156, 10.373, 8.781], [0.749, 7.754, 8.277], [8.622, 2.384, 7.443]], "O": [[9.936, 6.634, 0.637], [1.685, 5.135, 0.771], [2.491, 8.799, 7.689], [7.253, 6.149, 0.201], [9.97, 7.729, 6.915], [3.074, 2.644, 8.959], [7.482, 7.474, 8.591], [5.055, 4.643, 9.032], [10.689, 2.993, 2.915], [6.813, 8.713, 2.193], [8.942, 3.964, 0.375], [0.171, 2.843, 8.184], [5.157, 9.924, 8.777], [1.608, 3.343, 5.956], [8.463, 6.608, 3.248], [10.035, 8.694, 4.296], [0.14, 6.277, 3.823], [7.841, 3.474, 3.578], [10.357, 0.441, 4.407], [8.104, 4.16, 8.437], [1.589, 0.484, 7.528], [5.058, 3.1, 3.922], [4.536, 4.21, 6.436], [9.792, 9.363, 1.295], [3.611, 2.857, 1.221], [4.793, 0.509, 3.461], [2.396, 3.582, 3.42], [2.298, 10.814, 10.26], [1.184, 0.293, 1.844], [4.919, 7.078, 6.217], [0.754, 2.76, 10.857], [1.299, 8.559, 2.068], [8.309, 1.424, 9.374], [4.19, 8.521, 0.659], [2.125, 8.989, 5.027], [7.796, 9.718, 10.398], [9.7, 0.415, 7.027], [10.694, 5.78, 8.777], [6.259, 3.707, 1.182], [10.684, 0.44, 10.092], [7.449, 8.374, 5.603], [6.628, 2.427, 6.528], [4.626, 8.29, 3.744], [2.923, 6.262, 3.301], [2.425, 5.282, 8.777], [4.847, 9.784, 6.09], [7.874, 5.689, 5.824], [10.522, 5.21, 6.116], [7.682, 0.447, 4.34], [5.792, 2.23, 9.504], [4.177, 1.373, 6.544], [4.198, 5.727, 0.78], [8.701, 1.274, 1.837], [2.135, 0.722, 4.902], [9.594, 2.72, 5.597], [4.691, 7.402, 8.838], [7.385, 10.212, 7.453], [10.316, 8.816, 9.526], [5.979, 0.295, 0.973], [1.743, 8.07, 10.348], [2.339, 6.142, 6.393], [5.961, 5.561, 3.474]], "Sn": [[1.427, 1.502, 9.265], [2.931, 10.366, 6.393], [4.033, 5.874, 7.619], [9.111, 1.947, 3.744], [1.013, 4.616, 7.449], [4.871, 2.79, 7.865]]}}, "structure_relaxed_by_dft": {"cubic_cell_side_angstrom": 10.868, "positions_angstrom": {"Hf": [[0.704, 9.724, 0.285], [6.113, 8.567, 7.381], [3.282, 7.37, 4.953], [9.538, 6.778, 5.085]], "In": [[7.882, 10.198, 1.599], [5.539, 7.231, 0.124], [0.587, 4.308, 4.273], [4.134, 4.697, 2.676], [3.434, 9.135, 9.559], [3.336, 2.465, 4.931], [8.748, 5.967, 7.685], [6.918, 4.067, 10.094], [9.546, 1.988, 0.14], [6.569, 7.492, 3.874], [10.206, 7.564, 2.349], [10.794, 4.886, 10.695], [8.869, 9.942, 5.528], [6.509, 4.19, 5.122], [7.728, 4.927, 2.082], [0.398, 1.505, 6.079], [0.937, 10.045, 3.622], [1.623, 2.318, 1.874], [4.819, 9.754, 2.326], [3.334, 4.178, 10.474], [5.492, 2.035, 2.125], [2.47, 7.004, 1.288], [6.349, 0.348, 9.796], [8.633, 7.749, 10.36], [5.972, 0.523, 5.509], [9.096, 10.375, 8.748], [0.756, 7.75, 8.23], [8.611, 2.399, 7.427]], "O": [[9.984, 6.624, 0.552], [1.709, 5.101, 0.802], [2.519, 8.769, 7.67], [7.257, 6.158, 0.168], [9.985, 7.757, 6.834], [3.067, 2.642, 8.949], [7.559, 7.501, 8.484], [5.052, 4.627, 9.043], [10.64, 2.951, 2.883], [6.651, 8.584, 1.998], [8.935, 3.966, 0.372], [0.159, 2.852, 8.161], [5.175, 9.919, 8.77], [1.644, 3.314, 5.956], [8.442, 6.605, 3.181], [10.011, 8.669, 4.216], [0.114, 6.211, 3.753], [7.756, 3.396, 3.551], [10.338, 0.425, 4.401], [8.092, 4.174, 8.406], [1.569, 0.475, 7.508], [5.02, 3.15, 3.929], [4.541, 4.243, 6.459], [9.725, 9.31, 1.237], [3.638, 2.836, 1.241], [4.812, 0.555, 3.561], [2.368, 3.561, 3.416], [2.281, 10.79, 10.215], [1.176, 0.28, 1.829], [4.951, 7.063, 6.288], [0.755, 2.758, 10.827], [1.269, 8.55, 2.043], [8.268, 1.425, 9.361], [4.068, 8.607, 0.737], [2.099, 8.959, 5.025], [7.726, 9.676, 10.327], [9.671, 0.421, 7.009], [10.698, 5.779, 8.732], [6.247, 3.716, 1.162], [10.643, 0.444, 10.073], [7.445, 8.328, 5.552], [6.621, 2.422, 6.529], [4.632, 8.301, 3.786], [2.906, 6.282, 3.362], [2.433, 5.262, 8.816], [4.805, 9.709, 6.099], [7.894, 5.651, 5.769], [10.536, 5.216, 6.097], [7.668, 0.381, 4.291], [5.775, 2.257, 9.493], [4.175, 1.344, 6.555], [4.216, 5.784, 0.824], [8.655, 1.213, 1.823], [2.126, 0.694, 4.877], [9.579, 2.725, 5.557], [4.766, 7.401, 8.949], [7.306, 10.26, 7.272], [10.296, 8.828, 9.455], [5.949, 0.304, 1.031], [1.721, 8.05, 10.31], [2.35, 6.159, 6.456], [5.949, 5.558, 3.462]], "Sn": [[1.419, 1.508, 9.241], [2.92, 10.346, 6.387], [4.057, 5.893, 7.705], [9.071, 1.903, 3.722], [1.059, 4.609, 7.43], [4.846, 2.79, 7.848]]}}, "run_times": ["melt and quench on the learned potential PET-MAD-S 1.6, 2 runs (97 atoms): 17,108 to 18,679 s each on 4 vCPUs (AMD EPYC).", "r²SCAN response to a field in our DFT code, 4 runs (97 to 100 atoms): 31 to 41 s each on one H100."]}